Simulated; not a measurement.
{"step": "CH2* → CH* + H*", "covered_by": "Si*, 18 in the cell, or 16.1 a nm²", "face": "CoSi₂(111)", "about": "Part of a network of reactions for the thermal atomic layer deposition of CoSi2 on itself. The slab was cut from the crystal at rev-vdW-DF2's lattice (a = 5.349 Å), and is 10.7 Å thick, with its lowest 50% of atoms held and Si outermost. In rev-vdW-DF2 it had the lowest surface energy of 18 endings of 9 low-index faces that aren't polar, each in its smallest cell, at chemical potentials midway between those of the film's equilibria with its two neighbouring solids. In rev-vdW-DF2's tests of this slab with Cl, CO and an adatom, a finer k-mesh than the energies' moved an energy of adsorption by up to 0.02 eV (1.6%), a wider cell (where the site was the same) by 0.01 eV (1.2%), and more held layers by 0.09 eV (7.5%), where the percentages are of those energies' mean size.", "method": "Plane-wave PAW DFT in our DFT code. rev-vdW-DF2 made the structures and vibrations, from starts that learned potentials proposed, and r²SCAN+rVV10, optB88-vdW and RPBE are single points on those structures. optB88-vdW is close kin to rev-vdW-DF2, so their agreement shows little. RPBE has no dispersion, so it binds large fragments too weakly, to the slab and to each other. A star marks what is adsorbed. Energies are electronic, with no zero-point energy unless they say so. PET-MAD ran with D3 dispersion. The slab is Co36Si72, with its lowest 54 atoms held, in a cell of 1.12 nm² by 27.5 Å, with a dipole correction. Its k-mesh is 2×2 shifted for structures and 3×3 shifted for energies, which are extrapolated from a Gaussian smearing of 0.2 eV. Each energy had a search for lower electronic states. rev-vdW-DF2's also tested for a magnet, and the other methods have spin only where it found one. In a bond or a structure the slab's atoms are marked (s) and the layer's (l), and z is from the slab's highest atom under the layer alone. Atoms count as bonded within 1.22 times the sum of their covalent radii plus 0.1 Å, and hollows of different stacking aren't told apart. Wavenumbers are with the slab held still, so by the reduced mass the stretch of a bond to one of its atoms is too low, by up to about half where that atom is much the lighter. The layer is held still too, so the stretch of a heavy atom's bond to one of its light atoms can be several times too low. The layer serves as the surface. Its atoms stay near their places in the lowest arrangement found in which all touch the slab, and none of the slab's moves by over about 1.8 Å. Each energy is taken against that layer alone. Whatever the equation names is added to the whole layer. Whether such a layer would form, or last at a process's temperature, isn't tested here. Each reactant and product is at its lowest found, in a cell of its own with the whole layer.", "the_layer_alone_in_rev-vdW-DF2": {"copies_by_their_bonds": {"Si to 1 Si": 9, "Si to 1 Co and 3 Si": 9}, "contacts_of_bonding_length_between_copies": {"Si–Si": 27}}, "search": "The learned potential PET-MAD began 18 scans and 40 guesses with the bonds half made, and refined the lowest. DFT tried 3 of its lowest paths, and a lower one may exist. Moves between sites are taken to be faster than the step.", "known_errors": ["Against 15 barriers of small molecules on Ru, Rh, Ir and NiAl, derived from measurements (three are those of functionals that match molecular beams, one of them RPBE), the mean absolute error was 0.41 eV (46% of the mean size) in rev-vdW-DF2, 0.50 (55%) in r²SCAN+rVV10, 0.35 (39%) in optB88-vdW and 0.16 (18%) in RPBE. On average rev-vdW-DF2 put the 7 from the gas 0.56 eV (77%) too low, the 5 splittings on the surface 0.29 eV (31%) too low and the 3 recombinations 0.28 eV (22%) too high. In rev-vdW-DF2, 29 differences between them of over 0.2 eV (0.87 on average) were 58% off, and 86% had the right sign. So rev-vdW-DF2 missed our pass mark (0.2 eV and 25%, with differences under 50% off and 85% right in sign). RPBE met it. Trends between faces are barely tested. No measured case had a halogen, a precursor or a large ligand, or was on Mo or a silicide.", "That check is of clean faces. Among spectators only two values were checked, water's binding among O on Ru and CO's barrier to burning among O on Rh (with 0.44 of a layer, against the measured 0.5), and the mean absolute error was 0.18 eV (20% of the mean size) in rev-vdW-DF2, 0.33 (37%) in r²SCAN+rVV10, 0.18 (21%) in optB88-vdW and 0.27 (30%) in RPBE. These are too few for a pass.", "A lower arrangement may exist. A fragment that is no step's reactant has seldom had such a start.", "Of 161 random states and tops on covered faces, a search twice as long from another seed found one lower by over 0.1 eV for 29 (18%), by 1.12 eV at most, and only a higher one for 25. It found one for 1 of the 2 that had none.", "In 14 random cases with no spin in the narrower cells, VASP's r²SCAN+rVV10 gave the saddles' heights over their two ends within 0.008 eV of this program's on average (1.0% of their mean size), and 0.04 eV at worst."], "outcome": "The top is a saddle that was converged on DFT's forces, with a negative curvature along its mode. DFT relaxations from its two sides gave the structures before and after it. Those could stop at 0.05 eV/Å, so either may be a shelf and no true minimum.", "top_above_the_reactants_eV": {"covered": {"rev-vdW-DF2": 1.7, "r²SCAN+rVV10": 1.8, "optB88-vdW": 1.72, "RPBE": 1.74, "range": "0.10 eV, 6% of their mean size (0.10 eV without RPBE)"}, "clean": {"rev-vdW-DF2": 1.67, "r²SCAN+rVV10": 1.81, "optB88-vdW": 1.67, "RPBE": 1.68}}, "top_above_the_products_eV": {"covered": {"rev-vdW-DF2": 1.1, "r²SCAN+rVV10": 1.28, "optB88-vdW": 1.09, "RPBE": 1.03, "range": "0.25 eV, 22% of their mean size (0.19 eV without RPBE)"}, "clean": {"rev-vdW-DF2": 0.92, "r²SCAN+rVV10": 1.17, "optB88-vdW": 0.83, "RPBE": 0.82}}, "reaction_energy_eV": {"covered": {"rev-vdW-DF2": 0.6, "r²SCAN+rVV10": 0.52, "optB88-vdW": 0.63, "RPBE": 0.71, "range": "0.19 eV, 31% of their mean size (0.11 eV without RPBE)", "signs": "agree"}, "clean": {"rev-vdW-DF2": 0.75, "r²SCAN+rVV10": 0.64, "optB88-vdW": 0.84, "RPBE": 0.86}}, "rise_of_the_top_from_the_clean_face_eV": {"rev-vdW-DF2": 0.65, "r²SCAN+rVV10": 0.66, "optB88-vdW": 0.64, "RPBE": 0.63, "range": "0.03 eV, 5% of their mean size (0.02 eV without RPBE)", "signs": "agree"}, "rates": {"about": "By transition-state theory, at kT/h over the highest in free energy of the top and the two sides, with no tunnelling, diffusion or count of equivalent paths. Where two fragments meet, a constant is per site, and is to be multiplied by both coverages. The adsorbate's atoms vibrate harmonically on a rigid slab, with imaginary modes and those under 50 cm⁻¹ raised to that, which understates the entropy of what is loosely bound. They leave out the layer's own vibrations and the entropy of its arrangements.", "°C": [200, 300, 400], "forward": {"rev-vdW-DF2_zero_point_change_to_the_top_eV": -0.17, "rev-vdW-DF2_prefactor_over_the_top_at_300_°C_per_s": "9.1e+12", "log10_rate_constant_per_s": {"rev-vdW-DF2": [-3.4, -0.5, 1.5], "r²SCAN+rVV10": [-4.5, -1.4, 0.8], "optB88-vdW": [-3.6, -0.6, 1.4], "RPBE": [-3.9, -0.9, 1.3], "range": [1.1, 0.9, 0.7], "range_without_RPBE": [1.1, 0.9, 0.7]}}, "backward": {"rev-vdW-DF2_zero_point_change_to_the_top_eV": -0.08, "rev-vdW-DF2_prefactor_over_the_top_at_300_°C_per_s": "1.2e+13", "log10_rate_constant_per_s": {"rev-vdW-DF2": [2.2, 4.1, 5.5], "r²SCAN+rVV10": [0.3, 2.6, 4.2], "optB88-vdW": [2.3, 4.3, 5.6], "RPBE": [2.9, 4.7, 6.0], "range": [2.6, 2.1, 1.8], "range_without_RPBE": [2.0, 1.7, 1.4]}}}, "in_rev-vdW-DF2": {"apart": {"CH2*": "C to 2 Si", "CH*": "C to 3 Si", "H*": "H to 1 Si"}, "along_the_path": {"before": {"eV_against_the_top_on_the_structures_mesh": -1.69, "parting_C1–H2_Å": 1.1, "bonded": "C to 2 Si"}, "top": {"eV_against_the_top_on_the_structures_mesh": 0.0, "parting_C1–H2_Å": 1.91, "bonded": "C to 2 Si; H to 1 Si"}, "after": {"eV_against_the_top_on_the_structures_mesh": -0.38, "parting_C1–H2_Å": 3.15, "bonded": "C to 2 Si; H to 1 Si"}}, "at_the_top": {"bonds_to_the_slab_Å": {"C1–Si(l)": [1.89, 1.9], "H2–Si(l)": [1.6]}, "own_bonds_Å": {"C1–H3": 1.09}, "bader_charge_e": -1.79, "bader_charges_e": {"C1": -1.47, "H2": -0.39, "H3": 0.07}, "work_function_eV": {"the_layer_alone": 5.13, "with_it": 4.79}, "wavenumbers_cm-1": "834i 279 504 508 558 703 888 1485 3054", "structure_Å": "C1 0.00 0.00 3.79; H2 1.65 0.96 3.80; H3 -0.05 -0.03 4.89; Si(l) 0.48 -1.44 2.66; Si(l) -1.00 1.14 2.66; Si(l) 2.51 1.46 2.55"}}, "run_times": ["a search for a fragment's layers with the learned potential PET-MAD (134 atoms): 4,875 s on 16 vCPUs (AMD EPYC).", "anneals by molecular dynamics, and relaxations with a learned potential, and not DFT (126 atoms): 145 s on one shared H100.", "relaxations with a learned potential, and not DFT (126 atoms): 2 s on one shared H100.", "rev-vdW-DF2 relaxation of a slab in our DFT code, 3 runs (126 atoms): 55 to 103 s each on 16 vCPUs (AMD EPYC).", "rev-vdW-DF2 single point on a slab in our DFT code, with a search for lower electronic states, 3 runs (126 to 129 atoms): 25 to 416 s each on 16 vCPUs (AMD EPYC).", "a search for a fragment's poses with the learned potential PET-MAD (129 atoms): 168 s on 16 vCPUs (AMD EPYC).", "a search for a step's saddles with the learned potential PET-MAD (129 atoms): 1,237 s on 16 vCPUs (Intel Xeon).", "rev-vdW-DF2 search for a saddle and its ends in our DFT code, with the learned potential PET-MAD choosing the steps (129 atoms): 754 s on 16 vCPUs (AMD EPYC).", "r²SCAN+rVV10 single point on a slab in our DFT code, with a search for lower electronic states, 2 runs (126 to 129 atoms): 188 to 254 s each on 16 vCPUs (AMD EPYC, Intel Xeon).", "optB88-vdW single point on a slab in our DFT code, with a search for lower electronic states, 2 runs (126 to 129 atoms): 59 to 120 s each on 16 vCPUs (AMD EPYC, Intel Xeon).", "RPBE single point on a slab in our DFT code, with a search for lower electronic states, 2 runs (126 to 129 atoms): 60 to 83 s each on 16 vCPUs (AMD EPYC, Intel Xeon).", "rev-vdW-DF2 force constants of an adsorbate by finite differences in our DFT code (129 atoms): 441 s on 16 vCPUs (Intel Xeon)."]}